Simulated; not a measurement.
{"formula": "Mg2Ga2Sn", "space_group": "P4/mbm", "property": "orbital make-up of the electronic states", "method": {"name": "r²SCAN, with Löwdin's projections of the states", "program": "our DFT code", "known_error": "In our tests on 61 crystals, our DFT code and VASP agreed within 0.05 eV on a centre and 1 point on a share nine times in ten, but another choice of orbitals often changes a share by 10 to 60% of itself, and typically moves a centre by 0.1 eV, or by 0.3 for an early metal's d and 0.7 for a metal's p."}, "notes": ["Our DFT code projects the states on free atoms' orbitals, made orthogonal by Löwdin's method, and our own script averages over energy, so counts and shares are approximate.", "A shell's centre is the mean energy of the middle 80% of its filled states, over all its element's atoms, and its marks are the means around their 10% and 90% points. Its count includes its share of the bonds, so a formally empty shell has one too.", "Energies are from the Fermi level, and states are counted down to −17 eV. A shell may have gaps between its marks, so its centre is a mean and needn't be a level. Weight in a distant band can pull a mark far out, and the centre too.", "Densities of states are of both spins, and are converged to about 5%, except beside narrow peaks and in dips. Those at the Fermi level are averaged over about 0.1 eV, so beside a steep edge they take in its tail.", "The rest of the states lies in shells that aren't named, such as most elements' outer s, or in no orbital, as between the atoms. Most metals' empty p shells aren't projected on, so their neighbours' counts and shares take in part of that weight.", "These states are calculated without spin–orbit coupling, which would split Sn 5p.", "The remaining notes are on the crystal's structure and ground state.", "r²SCAN puts grey tin, the reference for Sn, about 0.1 eV per atom too far below white tin, the metal (against the real difference in Mehl et al., arXiv:2010.07168). So a metal's formation energy can be about 0.1 eV too high for each Sn atom, as our fit to measured intermetallics also finds, with a wide scatter. That changes its energy above the hull only where elemental Sn is a competing phase."], "structure": {"cell": {"a": 7.984, "c": 3.198}, "sites": [["Mg", "4g", 0.181, 0.681, 0], ["Ga", "4h", 0.3835, 0.8835, 0.5], ["Sn", "2b", 0, 0, 0.5]], "relaxed_in": "r²SCAN", "starting_structure": "a calculated one from the Alexandria database"}, "values": {"filled_shells": {"Ga 4s": {"electrons_per_atom": 1.4, "centre_eV": -6.13, "lower_mark_eV": -9.3, "upper_mark_eV": -1.6}, "Ga 4p": {"electrons_per_atom": 2.7, "centre_eV": -3.27, "lower_mark_eV": -7.8, "upper_mark_eV": -0.6}, "Sn 5s": {"electrons_per_atom": 1.7, "centre_eV": -6.74, "lower_mark_eV": -9.8, "upper_mark_eV": -1.8}, "Sn 5p": {"electrons_per_atom": 2.7, "centre_eV": -3.22, "lower_mark_eV": -7.4, "upper_mark_eV": -0.6}}, "states_at_the_fermi_level_per_eV_per_atom": 0.35, "mean_states_per_eV_per_atom_in_ranges_from_the_fermi_level": {"−1.5 to 0 eV": 0.37, "−0.3 to 0 eV": 0.38, "0 to 0.3 eV": 0.33, "0 to 1.5 eV": 0.37}, "shares_at_the_fermi_level_percent": {"Ga 4p": 44, "Sn 5p": 25, "Ga 4s": 11, "Sn 5s": 5, "the rest": 15}, "states_at_the_fermi_level_per_eV_per_atom_of_its_element": {"Ga 4s": 0.098, "Ga 4p": 0.38, "Sn 5s": 0.081, "Sn 5p": 0.43}}, "ground_state": {"method": "r²SCAN", "program": "our DFT code", "energy_above_hull_meV_per_atom": 116, "magnetic_order": "none"}, "notes_on_the_results": {"notes": ["Within 1.5 eV of the Fermi level the density of states, per eV and atom and averaged over about 0.1 eV, is highest (0.44) at the upper end of that range. Within 1.5 eV of the Fermi level it is lowest (0.32) at +0.10 eV."]}, "run_times": {"this_property": ["Our DFT code, r²SCAN single point with density of states (10 atoms, 275 k-points, 1,701-point k-mesh for the density of states): 15 s on 16 vCPUs (AMD EPYC)."]}}